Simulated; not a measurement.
{"formula": "Ca2MgAu2In3", "space_group": "Cm", "property": "electric field gradients and quadrupole couplings", "method": {"name": "r²SCAN", "program": "dft", "known_error": "These runs use's own PAW data, which differ from the ground state's."}, "notes": ["The gradients are for atoms at rest. Vzz is the tensor's principal value of largest size. A coupling is the size of eQVzz/h, for the isotope's tabulated quadrupole moment Q (Stone, IAEA, INDC(NDS)-0833, 2021). A site's number counts its element's sites in the structure's order.", "Spin–orbit coupling is left out, which can move the gradients at and beside Au and In. In our tests it moved some heavy elements' by next to nothing, and Bi's in Bi₂Se₃ by over half."], "caution": "Some of these results are doubtful; see the notes after them.", "structure": {"cell": {"a": 10.655, "b": 4.516, "c": 7.833, "beta": 90.42}, "sites": [["Ca", "2a", 0, 0, 0], ["Ca", "2a", 0.1372, 0, 0.5027], ["Mg", "2a", 0.4172, 0, 0.3051], ["Au", "2a", 0.2896, 0, -0.0004], ["Au", "2a", 0.8534, 0, 0.4975], ["In", "2a", 0.43, 0, 0.6958], ["In", "2a", 0.7034, 0, 0.1989], ["In", "2a", 0.7069, 0, 0.8029]], "relaxed_in": "r²SCAN", "starting_structure": "a calculated one from the Open Quantum Materials Database"}, "values": {"sites": {"Ca1": {"Vzz_1e21_V_per_m2": 2.71, "asymmetry": 0.49, "isotope": "43Ca", "quadrupole_coupling_size_MHz": 2.67, "highest_NQR_line_MHz": 0.558}, "Ca2": {"Vzz_1e21_V_per_m2": 2.22, "asymmetry": 0.97, "isotope": "43Ca", "quadrupole_coupling_size_MHz": 2.19, "highest_NQR_line_MHz": 0.421}, "Mg": {"Vzz_1e21_V_per_m2": 0.95, "asymmetry": 0.9, "isotope": "25Mg", "quadrupole_coupling_size_MHz": 4.58, "highest_NQR_line_MHz": 1.23}, "Au1": {"Vzz_1e21_V_per_m2": 10.0, "asymmetry": 0.73, "Vzz_axis": "at 38° to its shortest bond (to Mg)", "isotope": "197Au", "quadrupole_coupling_size_MHz": 133, "highest_NQR_line_MHz": 72.1}, "Au2": {"Vzz_1e21_V_per_m2": 9.95, "asymmetry": 0.36, "Vzz_axis": "at 68° to its shortest bond (to Mg)", "isotope": "197Au", "quadrupole_coupling_size_MHz": 132, "highest_NQR_line_MHz": 67.2}, "In1": {"Vzz_1e21_V_per_m2": -7.97, "asymmetry": 0.99, "isotope": "115In", "quadrupole_coupling_size_MHz": 149, "highest_NQR_line_MHz": 22.7}, "In2": {"Vzz_1e21_V_per_m2": -1.4, "asymmetry": 0.38, "isotope": "115In", "quadrupole_coupling_size_MHz": 26.1, "highest_NQR_line_MHz": 4.29}, "In3": {"Vzz_1e21_V_per_m2": 6.87, "asymmetry": 0.03, "isotope": "115In", "quadrupole_coupling_size_MHz": 128, "highest_NQR_line_MHz": 21.4}}}, "ground_state": {"method": "r²SCAN", "program": "dft", "energy_above_hull_meV_per_atom": 22, "magnetic_order": "none"}, "notes_on_the_results": {"notes": ["By Löwdin's projections in the DFT code, Au1's d orbitals hold 9.63 electrons, and dxy + dx²−y² − (dxz + dyz)/2 − dz² is −0.04, with z along the axis of Vzz; Au2's d orbitals hold 9.66 electrons, and dxy + dx²−y² − (dxz + dyz)/2 − dz² is 0.00, with z along the axis of Vzz. These counts move charge from anions to cations, so they compare only between sites with like neighbours, and to about 0.03 electron. A positive imbalance makes Vzz more positive, but uneven p orbitals, which aren't counted, often outweigh it.", "The gradient at Au1 and Au2 is less sure than the known error says. Those of linear gold(I) were 11 to 38% too small, and those of square-planar gold(III) up to 1.9 mm/s off, most of all where the measured one is near zero.", "At Ca1, Ca2, Mg, In1, In2 and In3, a coarser mesh of k-points may change the gradient by up to a quarter, or by 0.04 × 10²¹ V/m² where it is small.", "Where the asymmetry is near 1, Vzz's sign and axis say little."]}, "run_times": {"this_property": ["r²SCAN single point with electric field gradients (8 atoms, 2,240 k-points): 2.3 min on 16 vCPUs (Intel Xeon).", "r²SCAN single point with electric field gradients on a coarser k-mesh as a check (8 atoms, 960 k-points): 65 s on 4 vCPUs (Intel Xeon).", "r²SCAN single point (8 atoms, 540 k-points): 24 s on 16 vCPUs (AMD EPYC).", "Together these used 48 vCPU-minutes."]}}